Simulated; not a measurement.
{"formula": "Rb2Ga2As2O7", "space_group": "P-3m1", "property": "relaxed structure and formation energy", "method": {"name": "r²SCAN", "program": "dft", "known_error": "On oxides and halides in our tests, it missed measured formation enthalpies by 0.07 eV per atom and volumes by 1% on average. Its competing phases and elements may have used any of our builds. Put on one zero, their energies agreed within 0.13 meV per atom in nine of ten, but about one magnetic run in fifty ended in another state."}, "notes": ["A learned potential took the relaxation's first steps, and DFT finished it. No distortion of lower symmetry was looked for, except any that an order of spins or orbitals brings, so the crystal may be unstable against one.", "The hull is built from a list of measured and predicted phases of these elements, in the same method. Most of those were relaxed by a learned potential and then loosely by DFT, which in a few left the potential's cell as it was.", "A label such as O1 counts that element's sites, in the structure's order.", "The formation energy is relative to bcc Rb, α-Ga, black As (not its usual form) and O₂ molecules.", "The gap in r²SCAN is typically 20 to 30% too narrow, by our tests."], "values": {"formation_energy_eV_per_atom": -1.836, "energy_above_hull_meV_per_atom": 0, "cohesive_energy_eV_per_atom": 4.36, "band_gap_eV": 4.66, "gap_is_direct": false, "least_direct_gap_eV": 4.69, "density_g_per_cm3": 4.02, "volume_Å3_per_atom": 18.2, "magnetic_order": "none", "dimensions_of_bonding": 3, "is_polar": false, "nearest_neighbours_Å": {"Ga–O": 1.76, "As–O": 1.79, "Rb–O": 2.98}, "neighbours": {"Rb": "9 O (6 at 2.98 and 3 at 3.09 Å)", "Ga": "4 O (1 at 1.76 and 3 at 1.86 Å) [GaO₄ tetrahedron, angles 105 to 114°]", "As": "3 O at 1.79 Å [AsO₃ trigonal pyramid]", "O1": "2 Ga at 1.76 Å (180° apart)", "O2": "1 As at 1.79 Å, 1 Ga at 1.86 Å (As–O–Ga 124°) and 3 Rb (2 at 2.98 and 1 at 3.09 Å)"}, "shortest_distances_of_other_pairs_Å": {"Ga–Ga": 3.52, "Rb–Rb": 3.61, "Rb–Ga": 3.69}, "lowest_mixture_of_other_formulas": [{"formula": "RbAsO2", "space_group": "Pbcm", "share_of_atoms": 0.615, "formation_energy_eV_per_atom": -1.642, "structure_is_from": "the Materials Project"}, {"formula": "Ga2O3", "space_group": "C2/m", "share_of_atoms": 0.385, "formation_energy_eV_per_atom": -2.087, "structure_is_from": "the Materials Project"}], "energy_above_that_mixture_meV_per_atom": -23}, "structure": {"cell": {"a": 5.579, "c": 8.778}, "sites": [["Rb", "2d", "1/3", "2/3", 0.407], ["Ga", "2c", 0, 0, 0.2008], ["As", "2d", "1/3", "2/3", 0.8203], ["O", "1a", 0, 0, 0], ["O", "6i", 0.1761, 0.8239, 0.7135]], "relaxed_in": "r²SCAN", "before_relaxation": {"source": "a guess, made by putting other elements into another crystal's structure, and relaxing or resizing it with learned potentials", "space_group": "P-3m1", "cell": {"a": 5.568, "c": 8.84}, "sites": [["Rb", "2d", "1/3", "2/3", 0.4086], ["Ga", "2c", 0, 0, 0.199], ["As", "2d", "1/3", "2/3", 0.8199], ["O", "1a", 0, 0, 0], ["O", "6i", 0.1757, 0.8243, 0.714]]}}, "notes_on_the_results": {"notes": ["Through its 4 O, Ga shares corners with 1 Ga (Ga–O–Ga 180°) and 3 As. Through its 3 O, As shares corners with 3 Ga. That count leaves out Rb.", "Learned potentials relaxed some other structures of this formula and put them higher, and DFT didn't calculate them, so one may still be lower. The nearest is in space group Imm2, and is estimated to lie about 5 meV per atom higher.", "The relaxed crystal is itself among the listed phases, one built by analogy with a form of Rb₂Ga₂Sb₂O₇.", "No moments survive from a start with parallel spins.", "The band gap is indirect, from a point near k = (0.19, 0.19, 0) to K. The least direct gap lies at K. Here k is in the reciprocal axes of the conventional cell."]}, "run_times": {"relaxation_and_ground_state": ["The learned potential PET-MAD, first guess at the structure, which DFT may not use (13 atoms): 9 s on 4 vCPUs (Intel Xeon).", "r²SCAN single point, 2 runs (13 atoms): 9 s (240 k-points) and 14 s (48 k-points, spin-polarised) on 4 vCPUs (Intel Xeon).", "r²SCAN relaxation (13 atoms, 48 k-points, 6 steps): 8 s on 4 vCPUs (AMD EPYC).", "r²SCAN single point with band energies, 2 runs (13 atoms, 48 k-points): 5 s (bands at 15 k-points) and 8 s (bands at 40 k-points) on 4 vCPUs (AMD EPYC).", "Together these used 3.5 vCPU-minutes."]}}